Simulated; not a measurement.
{"title": "The resistivity that dilute Bi adds to Ir", "method": "Plane-wave PAW DFT in our DFT code, at 570 eV with a Fermi–Dirac smearing of 0.1 eV. In a small cell of 64 sites, r²SCAN relaxed each defect from one or more shaken starts with no symmetry, and the lowest end was searched for lower electronic and magnetic states in each functional but LAK, which is run without spin, and only where r²SCAN finds no moment. A moment that gains under 0.01 eV is dropped. That form, and up to two within 0.2 eV of it, were then relaxed with their symmetry held in a large cell of 216 sites at the crystal's own lattice, which chose between them. The resistivity is that of a lone defect in the infinite metal, to all orders in the large cell's self-consistent potential (on 4×4×4 k-points), and is averaged over its equivalent sites and orientations. One at.% is one defect for each 100 of the crystal's atoms. PBEsol, RPBE and LAK take the same structure, scaled to their own volume of the crystal. It's the cold, dilute limit, with no phonons, clusters or Kondo effect, and with no spin–orbit coupling unless that is named.", "our tests": "In our r²SCAN tests on about ten symmetric defects in six good metals, a denser mesh or a smearing of 0.04 eV changed the resistivity by at most 2%, and a cell of half the size by at most 4% (or 5% for one very weak scatterer). On 28 impurities' places, about twice as many fresh starts of the same kinds found nothing lower by more than about 0.01 eV, but other kinds of start often did. The functionals' spread is no bound on the error. Where H, B, C, N, O, F, P, S, Cl or Ar stands for a host atom, it was also searched from farther off that site. That found a lower form or pair at about one site in five, as their records say. Other guests had that search only in a few roomy hosts. About 600 of the searched sites also had a wider search in VASP, which led to a still lower form or pair at about 4% of them, so some of the rest probably have one too.", "lab check": "This method passed its lab check on elemental metals. The main method differed from the measured residual resistivities of 67 solutes and vacancies, in 12 elemental metals, by 30% on average, where our limit for passing is 35%. The 6 vacancies were off by a factor of 1.6 on average (5 too high), and the 12 solutes in cobalt by a factor of 1.6 on average (11 too low). The worst was a magnetic solute, too low by a factor of 4.9 in r²SCAN, but within a quarter in three other functionals. The main method differed from 6 less certain values, among them Ru's only two, by a factor of 2.3 on average. We found no measurement for Rh, Ir or a compound.", "host": {"formula": "Ir", "structure": "fcc", "space group": "Fm-3m (225)", "a, b and c in r²SCAN, Å": [3.846, 3.846, 3.846]}, "defects": [{"defect": "Bi on the Ir site", "the added resistivity in the dilute limit, in µΩ·cm per at.%, as a mean over directions": {"r²SCAN": 4.6, "PBEsol": 4.58, "RPBE": 4.67, "LAK": 4.75}, "the methods' range, as % of their mean": 4, "that resistivity from the small cell, in r²SCAN": {"relaxed": 4.65, "with the host's atoms left on their sites": 4.21, "relaxed, with spin–orbit coupling": 5.3}, "the relaxed defect, in r²SCAN": {"nearest atoms' distances from it, Å (and those of their sites in the perfect crystal)": ["12 Ir at 2.79 (2.72)"], "largest move of a host atom, Å": 0.07, "swelling of the crystal at a fixed number of sites, Å³, from the stress": 8.8, "Bader charge, e": 0.95}, "search": {"starts": 1}}], "series": ["The resistivity of Bi in place of an atom in conductors for wiring", "The resistivity of foreign atoms on the Ir site of Ir"], "structures, in r²SCAN": {"crystal": {"primitive vectors, Å": [[0.0, 1.9228, 1.9228], [1.9228, 0.0, 1.9228], [1.9228, 1.9228, 0.0]], "atoms, Å": ["Ir 0 0 0"], "supercell, in primitive vectors": [[6, 0, 0], [0, 6, 0], [0, 0, 6]]}, "Bi on the Ir site": {"place in the crystal, Å": [0.0, 0.0, 0.0], "nearest atoms, from there": ["Bi 0 0 0", "Ir 1.973 1.973 0", "Ir -1.973 -1.973 0", "Ir 1.973 0 1.973", "Ir 0 -1.973 1.973", "Ir -1.973 0 -1.973", "Ir 0 1.973 -1.973", "Ir 0 1.973 1.973", "Ir -1.973 0 1.973", "Ir -1.973 1.973 0", "Ir 0 -1.973 -1.973", "Ir 1.973 0 -1.973", "Ir 1.973 -1.973 0", "Ir 0 0 3.842", "Ir 0 3.842 0", "Ir -3.842 0 0", "Ir 3.842 0 0", "Ir 0 -3.842 0", "Ir 0 0 -3.842"]}}, "run_times": ["r²SCAN relaxation of the perfect crystal in our DFT code (1 atoms): 4 s on 8 vCPUs (AMD EPYC).", "r²SCAN relaxations from several starts, without symmetry, in our DFT code (64 atoms): 895 s on 16 vCPUs (Intel Xeon 6975P-C).", "r²SCAN search for lower electronic states in our DFT code (64 atoms): 724 s on 16 vCPUs (Intel Xeon).", "PBEsol stresses of the perfect crystal, for its volume, in our DFT code (1 atoms): 7 s on 8 vCPUs (AMD EPYC).", "PBEsol search for lower electronic states in our DFT code (64 atoms): 132 s on 16 vCPUs (AMD EPYC).", "RPBE stresses of the perfect crystal, for its volume, in our DFT code (1 atoms): 7 s on 8 vCPUs (AMD EPYC).", "RPBE search for lower electronic states in our DFT code (64 atoms): 277 s on 16 vCPUs (AMD EPYC 9755).", "r²SCAN relaxation in our DFT code (216 atoms): 124 s on 16 vCPUs (AMD EPYC).", "r²SCAN residual resistivity in our DFT code, 3 runs (64 to 216 atoms): 42 to 906 s each on 16 vCPUs (AMD EPYC, AMD EPYC 9755, Intel Xeon 6975P-C).", "PBEsol residual resistivity in our DFT code (216 atoms): 510 s on 16 vCPUs (Intel Xeon 6975P-C).", "RPBE residual resistivity in our DFT code (216 atoms): 631 s on 16 vCPUs (Intel Xeon 6975P-C).", "LAK stresses of the perfect crystal, for its volume, in our DFT code (1 atoms): 8 s on 8 vCPUs (AMD EPYC).", "LAK residual resistivity in our DFT code (216 atoms): 841 s on 16 vCPUs (Intel Xeon 6975P-C).", "r²SCAN+SOC residual resistivity in our DFT code (64 atoms): 440 s on 16 vCPUs (Intel Xeon).", "r²SCAN single point on the perfect supercell in our DFT code, 2 runs (64 to 216 atoms): 8 to 52 s each on 16 vCPUs (AMD EPYC).", "PBEsol single point on the perfect supercell in our DFT code (216 atoms): 41 s on 16 vCPUs (AMD EPYC).", "RPBE single point on the perfect supercell in our DFT code (216 atoms): 55 s on 16 vCPUs (AMD EPYC).", "r²SCAN stresses of the perfect crystal, for its volume, in our DFT code (1 atoms): 6 s on 8 vCPUs (AMD EPYC)."]}